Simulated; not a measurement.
{"formula": "Hf2GaAs3", "space_group": "P-4m2", "property": "Bader charges", "method": {"name": "r²SCAN, with Bader's analysis of the density", "program": "our DFT code", "known_error": "In our tests on over 100 crystals, our DFT code's and VASP's mean charges of an element differed by 0.01 e in the median, and by about 0.3 e at most, in perchlorates, where our DFT code's match a calculation with all the electrons."}, "notes": ["Sites are numbered by element in the order of the structure's list, and are given only where an element's atoms differ by 0.05 e or more.", "A Bader charge is not an oxidation state: in a salt it's usually smaller, and in an alloy it also counts how the atoms share the space.", "Our own script averages the atoms' charges, and gives any maximum of the density on a bond between two like atoms of a non-metal or metalloid to those atoms.", "Electrons between the atoms, as in an electride, count as an atom's unless the density has a maximum there.", "The values leave out spin–orbit coupling."], "structure": {"cell": {"a": 3.674, "c": 8.227}, "sites": [["Hf", "2g", 0, 0.5, 0.2725], ["Ga", "1a", 0, 0, 0], ["As", "1b", 0.5, 0.5, 0], ["As", "2g", 0, 0.5, 0.6195]], "relaxed_in": "r²SCAN", "starting_structure": "a calculated one from the Alexandria database"}, "values": {"mean_charges_e": {"Hf": 1.69, "Ga": -0.08, "As": -1.1}, "charges_of_unlike_sites_e": {"As1": -1.0, "As2": -1.14}, "mean_basin_volumes_Å3": {"Hf": 13.7, "Ga": 16.2, "As": 22.4}}, "ground_state": {"method": "r²SCAN", "program": "our DFT code", "energy_above_hull_meV_per_atom": 114, "magnetic_order": "none"}, "run_times": {"this_property": ["Our DFT code, r²SCAN single point with Bader charges (6 atoms, 768 k-points): 33 s on 4 vCPUs (AMD EPYC)."]}}